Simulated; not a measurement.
{"formula": "Bi3Al5O12", "space_group": "Ia-3d", "property": "phonon spectrum", "method": {"name": "harmonic phonons by finite displacements in r²SCAN", "program": "The DFT code for the forces and phonopy 4.13 for the interpolation, with our own scripts for the force constants and sums", "known_error": "In our tests of r²SCAN on insulators without moments, the highest optical frequency at Γ, without any longitudinal shift, was typically 1.3% from the measured one (91 crystals) and the entropy at 298 K 1.2% (62), with nine in ten within about 6 and 4%, but one soft polar mode was 30% too low."}, "notes": ["The force constants are from frozen waves at 2 distinct wavevectors, on a superlattice that is at least 12 Å across.", "The LO–TO splitting is from Born charges and ε∞ found by perturbation theory with r²SCAN.", "The sums over the modes are given whether or not the crystal survives to each temperature, and leave out anharmonicity and thermal expansion.", "An instability between the calculated wavevectors could be missed, as could a weak one to a uniform strain.", "The Debye temperature is that of a Debye spectrum with the same mean frequency, and can lie far from the usual one, which rests on the sound waves.", "The dispersion's lines are in the reciprocal axes of the conventional cell, and run from Γ up to the wave that doubles the primitive cell. A point with * is interpolated, which is least sure for the lowest branches, and can make a real mode imaginary. At ζ = 0 the longitudinal modes have their shift for that direction. Only the lowest and the highest modes are listed, and … stands for the rest.", "The vibrations are calculated without spin–orbit coupling, which can shift them with such heavy atoms.", "The remaining notes are on the crystal's structure and ground state.", "With spin–orbit coupling a gap in r²SCAN is usually too narrow, so it needn't be nearer the real one than the gap without."], "caution": "The crystal's structure or ground state is in some doubt; see the notes after the results.", "values": {"has_imaginary_modes": false, "highest_frequency_cm-1": 820, "optical_frequencies_at_gamma_cm-1": [49, 49, 49, 50, 50, 50, 56, 56, 56, 60, 60, 60, 72, 72, 72, 85, 85, 85, 92, 92, 92, 95, 110, 110, 110, 114, 114, 114, 131, 131, 131, 133, 133, 147, 147, 147, 173, 173, 173, 181, 181, 181, 197, 206, 206, 206, 213, 213, 213, 223, 227, 227, 228, 228, 228, 230, 230, 230, 237, 237, 237, 240, 240, 254, 254, 254, 269, 269, 269, 270, 270, 270, 271, 271, 271, 273, 273, 273, 277, 277, 277, 286, 299, 303, 303, 306, 306, 306, 312, 312, 325, 325, 325, 326, 326, 326, 329, 329, 334, 334, 334, 336, 340, 340, 340, 345, 345, 345, 347, 347, 347, 362, 362, 362, 365, 365, 369, 369, 369, 379, 381, 381, 381, 389, 389, 389, 395, 395, 395, 406, 406, 406, 412, 412, 412, 414, 414, 414, 422, 423, 423, 423, 427, 427, 427, 430, 430, 430, 430, 430, 437, 446, 446, 446, 449, 449, 478, 478, 478, 478, 478, 478, 481, 481, 483, 486, 486, 486, 495, 495, 499, 499, 499, 502, 502, 502, 519, 520, 520, 520, 541, 541, 541, 553, 553, 553, 566, 566, 598, 659, 659, 659, 669, 669, 669, 675, 675, 675, 677, 677, 677, 685, 685, 689, 689, 689, 693, 693, 693, 696, 696, 696, 718, 718, 718, 719, 719, 720, 720, 723, 723, 726, 740, 740, 740, 745, 745, 745, 751, 758, 758, 758, 805, 805, 805, 806, 820], "frequencies_at_zone_boundary_cm-1": {"H": [38, 38, 38, 38, 51, 51, 51, 51, 51, 51, 63, 63, 73, 73, 73, 73, 73, 73, 81, 81, 81, 81, 114, 114, 114, 114, 114, 114, 132, 132, 132, 132, 132, 132, 136, 136, 145, 145, 145, 145, 178, 178, 178, 178, 178, 178, 206, 206, 219, 219, 219, 219, 220, 220, 220, 220, 220, 220, 241, 241, 249, 249, 249, 249, 249, 249, 256, 256, 256, 256, 256, 256, 273, 273, 273, 273, 274, 274, 274, 274, 274, 274, 288, 288, 288, 288, 288, 288, 298, 298, 298, 298, 298, 298, 307, 307, 329, 329, 329, 329, 329, 329, 338, 338, 356, 356, 356, 356, 362, 362, 362, 362, 362, 362, 376, 376, 376, 376, 376, 376, 385, 385, 385, 385, 386, 386, 386, 386, 386, 386, 390, 390, 390, 390, 390, 390, 396, 396, 396, 396, 396, 396, 401, 401, 430, 430, 430, 430, 435, 435, 440, 440, 440, 440, 440, 440, 468, 468, 468, 468, 468, 468, 486, 486, 486, 486, 486, 486, 501, 501, 501, 501, 501, 501, 505, 505, 505, 505, 509, 509, 529, 529, 529, 529, 529, 529, 561, 561, 561, 561, 561, 561, 658, 658, 658, 658, 675, 675, 675, 675, 683, 683, 683, 683, 683, 683, 691, 691, 691, 691, 691, 691, 708, 708, 708, 708, 708, 708, 721, 721, 724, 724, 724, 724, 724, 724, 757, 757, 757, 757, 757, 757, 770, 770, 799, 799, 799, 799, 799, 799]}, "dispersion_cm-1": {"(ζ, 0, 0)": {"ζ = 0": [0, 0, 0, 49, 49, 49, 50, 50, 50, 56, 56, 56, 60, 60, 60, 72, 72, 72, 85, 85, 92, 92, 92, 95, 95, 110, 110, 110, 114, 114, 131, 131, 131, "…", 758, 758, 758, 800, 805, 805, 805, 806, 820], "ζ = 1/2*": [38, 38, 45, 45, 50, 50, 50, 51, 52, 54, 54, 57, 65, 65, 68, 75, 76, 76, 83, 87, 87, 89, "…", 799, 802, 803, 803, 803, 809], "ζ = 1": [38, 38, 38, 38, 51, 51, 51, 51, 51, 51, 63, 63, 73, 73, 73, 73, 73, 73, 81, 81, 81, 81, 114, 114, 114, 114, 114, 114, 132, 132, 132, 132, 132, 132, 136, 136, 145, 145, 145, 145, 178, 178, 178, 178, 178, 178, 206, 206, 219, 219, 219, 219, 220, 220, 220, 220, 220, 220, 241, 241, 249, 249, 249, 249, 249, 249, "…", 721, 721, 724, 724, 724, 724, 724, 724, 757, 757, 757, 757, 757, 757, 770, 770, 799, 799, 799, 799, 799, 799]}, "(ζ, ζ, 0)": {"ζ = 0": [0, 0, 0, 49, 49, 49, 50, 50, 50, 56, 56, 56, 60, 60, 60, 72, 72, 72, 85, 85, 92, 92, 92, 95, 95, 110, 110, 110, 114, 114, 131, 131, 131, "…", 758, 758, 758, 800, 805, 805, 805, 806, 820], "ζ = 1/4*": [31, 32, 47, 47, 49, 50, 50, 51, 51, 52, 55, 61, 62, 63, 63, "…", 802, 804, 805, 806, 814], "ζ = 1/2*": [43, 43, 44, 44, 47, 47, 53, 53, 59, 59, 59, 59, 60, 60, 67, 67, 82, 82, 86, 86, 96, 96, 101, 101, 114, 114, 118, 118, 120, 120, "…", 758, 758, 770, 770, 801, 801, 803, 803, 806, 806]}, "(ζ, ζ, ζ)": {"ζ = 0": [0, 0, 0, 49, 49, 49, 50, 50, 50, 56, 56, 56, 60, 60, 60, 72, 72, 72, 85, 85, 92, 92, 92, 95, 95, 110, 110, 110, 114, 114, 131, 131, 131, "…", 758, 758, 758, 800, 805, 805, 805, 806, 820], "ζ = 1/2*": [43, 43, 43, 43, 49, 49, 49, 49, 59, 59, 59, 59, 68, 68, 68, 68, 82, 82, 82, 82, 106, 106, 106, 106, 117, 117, 117, 117, 119, 119, 119, 119, 130, 130, 130, 130, 148, 148, 148, 148, 166, 166, 166, 166, 205, 205, 205, 205, 210, 210, 210, 210, 225, 225, 225, 225, 240, 240, 240, 240, "…", 730, 730, 730, 730, 733, 733, 733, 733, 748, 748, 748, 748, 785, 785, 785, 785, 807, 807, 807, 807], "ζ = 1": [38, 38, 38, 38, 51, 51, 51, 51, 51, 51, 63, 63, 73, 73, 73, 73, 73, 73, 81, 81, 81, 81, 114, 114, 114, 114, 114, 114, 132, 132, 132, 132, 132, 132, 136, 136, 145, 145, 145, 145, 178, 178, 178, 178, 178, 178, 206, 206, 219, 219, 219, 219, 220, 220, 220, 220, 220, 220, 241, 241, 249, 249, 249, 249, 249, 249, "…", 721, 721, 724, 724, 724, 724, 724, 724, 757, 757, 757, 757, 757, 757, 770, 770, 799, 799, 799, 799, 799, 799]}}, "density_of_states": {"bin_width_cm-1": 50, "percent_of_modes": [2, 7, 7, 3, 8, 10, 8, 10, 10, 6, 6, 3, 0, 9, 7, 2, 2]}, "mean_frequency_cm-1": 390, "mean_frequency_by_element_cm-1": {"Bi": 99, "Al": 433, "O": 445}, "debye_temperature_of_the_mean_frequency_K": 748, "widest_gap_cm-1": 60, "branch_groups": [{"branches": 192, "range_cm-1": [0, 598], "kinetic_energy_percent": {"O": 57, "Al": 24, "Bi": 19}}, {"branches": 48, "range_cm-1": [658, 820], "kinetic_energy_percent": {"O": 72, "Al": 28}}], "zero_point_energy_meV_per_atom": 72.6, "vibrational_free_energy_meV_per_atom": {"50 K": 72, "100 K": 71, "200 K": 62, "298 K": 47, "600 K": -35, "1000 K": -198}, "vibrational_entropy_J_per_K_mol_atoms": {"50 K": 1.6, "100 K": 4.7, "200 K": 11.8, "298 K": 18.2, "600 K": 32.8, "1000 K": 44.9}, "isochoric_heat_capacity_J_per_K_mol_atoms": {"50 K": 2.8, "100 K": 6.7, "200 K": 14.0, "298 K": 18.3, "600 K": 22.8, "1000 K": 24.1}, "isochoric_specific_heat_at_298_K_J_per_g_K": 0.383, "mean_on_site_force_constant_N_per_m": {"Bi": 187, "Al": 351, "O": 218}, "rms_displacement_along_one_axis_at_298_K_Å": {"Bi": 0.085, "Al": 0.062, "O": 0.074}, "rms_displacement_along_one_axis_at_0_K_Å": {"Bi": 0.033, "Al": 0.043, "O": 0.054}}, "structure": {"cell": {"a": 12.269}, "sites": [["Bi", "24c", 0.125, 0, 0.25], ["Al", "16a", 0, 0, 0], ["Al", "24d", 0.375, 0, 0.25], ["O", "96h", 0.0343, 0.0464, 0.6468]], "relaxed_in": "r²SCAN", "starting_structure": "a calculated one from the Alexandria database"}, "ground_state": {"method": "r²SCAN", "program": "dft", "energy_above_hull_meV_per_atom": 59, "magnetic_order": "none"}, "notes_on_the_results": {"notes": ["The optical frequencies at Γ are without the shift of the longitudinal modes, which takes none above the highest.", "The zone's boundary is listed only where a wave doubles the cell. The softest mode there has 98% of its kinetic energy on Bi. Bi moves furthest.", "The remaining notes are on the crystal's structure and ground state.", "The ground state's band edges weren't searched for again with spin–orbit coupling, so its gap with that may be too wide.", "Without spin–orbit coupling, a wide gap in r²SCAN of an oxide of Bi is typically within about 10% of the measured edge of absorption."]}, "run_times": {"this_property": ["r²SCAN single point (80 atoms, 16 k-points): 71 s on 4 vCPUs (AMD EPYC).", "r²SCAN single point, 18 runs: from 38 s (80 atoms, 16 k-points) to 2.1 min (160 atoms, 2×2×2 k-mesh) on 16 vCPUs (AMD EPYC), summing to 20 min.", "r²SCAN DFPT permittivity and Born charges with their ground state (80 atoms, 3×3×3 k-mesh, further k-points of its own for the field's response): 60 s on 16 vCPUs (AMD EPYC).", "phonopy, phonon spectrum and thermal properties from given force constants (80 atoms): 26 s on 4 vCPUs (Intel Xeon).", "phonopy, phonon density of states from given force constants (80 atoms): 5 s on 4 vCPUs (Intel Xeon).", "phonopy, phonon dispersion from given force constants (80 atoms): 7 s on 4 vCPUs (Intel Xeon).", "Together these used 5.8 vCPU-hours."]}}